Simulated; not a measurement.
{"formula": "Al2O3", "space_group": "R-3c", "property": "a dopant's or impurity's charge states, levels and formation energy", "of": {"defect": "interstitial Cu"}, "series": ["Guests between the atoms in Al2O3 (R-3c)", "Cu between the atoms in different crystals"], "results": {"r²SCAN": {"method": {"name": "r²SCAN supercell at one k-point, searched from several starting structures in PBEsol, with more supplied afterwards, corrected for its size, and set against HSE06's band edges, with the energies of the states that are stable or nearly so from a larger supercell of 190 atoms", "program": "VASP 6.6.1 for the supercells and the alignment of the band edges, and our DFT code for the host's permittivities, gap in HSE06 and competing phases, with our own scripts for the search, the relaxations and the size correction", "known_error": "As it's run here, against 10 measured levels of interstitials (all in Si or Ge), this method was 0.08 eV off on average, or 7% of the gap (18% at worst), where guessing mid-gap is 27% off. Any that it didn't find in the gap (2) count as at its edge. That passed our mark. The tests of the method as it's run here weren't blind: the calculation, and our rules for which values count, were refined after results on those cases had been seen, though nothing was fitted to them. Formation energies were checked only for 8 interstitial 3d metals in Si, and were 0.43 eV (16%) from measured ones on average, and mostly too low.", "formation_energies": "They are VASP's, all lowered by 0.06 eV, which is our DFT code's difference from it on single points at a charge of +1, each with its own elements. That is because VASP's PAW files here are lighter. At a charge of +3 the shifted energy still lies about 0.17 eV above our DFT code's."}, "values": {"host_band_gap_in_HSE06_eV": 8.11, "stable_charges": null, "transition_levels": [{"charges": "+3/+2", "above_valence_band_eV": 1.26, "below_conduction_band_eV": 6.85}, {"charges": "+2/+1", "above_valence_band_eV": 2.89, "below_conduction_band_eV": 5.22}, {"charges": "+1/0", "above_valence_band_eV": null, "below_conduction_band_eV": null}, {"charges": "0/-1", "above_valence_band_eV": null, "below_conduction_band_eV": null}], "formation_energy_with_fermi_level_at_valence_band_top_eV": {"+3": -2.35, "+2": -1.09, "+1": 1.79, "0": null, "-1": 16.25}, "formation_energy_with_fermi_level_in_mid_gap_eV": 5.85, "growth_for_these_energies": {"favours_the_defect": "most", "chemical_potentials_from_elements_at_0_K_eV": {"Cu": 0.0}, "in_equilibrium_with": ["elemental Cu"]}, "unpaired_electrons": {"+3": 2, "+2": 1, "+1": 0, "0": 1, "-1": 0}, "capture_of_a_carrier": {"charge_before": 2, "captures": "electron", "zero_phonon_line_eV": 5.22, "relaxation_energy_eV": 1.4, "mean_phonon_energy_meV": 88, "huang_rhys_factor": 16.0, "classical_barrier_to_nonradiative_capture_eV": 2.6, "emission_peak_if_radiative_eV": 3.82, "emission_width_at_300_K_eV": 0.85}}, "bader_charges": {"method": "Bader's partition of r²SCAN's density in our DFT code, on VASP's structures and spins, in units of e. They are usually much smaller than formal charges.", "by_the_cell's_charge": {"+3": {"guest": 1.34, "nearest_neighbours": [{"element": "Al", "count": 2, "mean_charge": 2.59, "in_the_perfect_crystal": 2.6}, {"element": "O", "count": 6, "mean_charge": -1.54, "in_the_perfect_crystal": -1.73}]}, "+2": {"guest": 1.07, "nearest_neighbours": [{"element": "Al", "count": 2, "mean_charge": 2.59, "in_the_perfect_crystal": 2.6}, {"element": "O", "count": 6, "mean_charge": -1.63, "in_the_perfect_crystal": -1.73}]}, "+1": {"guest": 0.55, "nearest_neighbours": [{"element": "Al", "count": 2, "mean_charge": 2.58, "in_the_perfect_crystal": 2.6}, {"element": "O", "count": 6, "mean_charge": -1.68, "in_the_perfect_crystal": -1.73}]}, "−1": {"guest": -0.74, "nearest_neighbours": [{"element": "Al", "count": 4, "mean_charge": 2.54, "in_the_perfect_crystal": 2.6}, {"element": "O", "count": 5, "mean_charge": -1.7, "in_the_perfect_crystal": -1.73}]}, "−3": {"guest": -2.08, "nearest_neighbours": [{"element": "Al", "count": 4, "mean_charge": 2.49, "in_the_perfect_crystal": 2.6}, {"element": "O", "count": 1, "mean_charge": -1.64, "in_the_perfect_crystal": -1.73}]}}}, "second_code": {"method": "Our DFT code repeated the stable states in r²SCAN as single points on VASP's structures and spins, with its own PAW files and its own energies of the elements. It then searched each for a lower electronic state, with the spin free and the atoms held. The structures, the band edges, any change in a larger supercell and any hydrogen-like estimate are taken from the first calculation, so those aren't checked. For a localised carrier only the closed shell at its structure was repeated, since its energy is taken from that.", "levels_above_valence_band": {"(+3/+2)": {"VASP_eV": 1.26, "dft_eV": 1.35, "difference_as_percent_of_the_gap": 1.1}, "(+2/+1)": {"VASP_eV": 2.89, "dft_eV": 2.97, "difference_as_percent_of_the_gap": 1.0}}, "formation_energy_from_the_elements_in_mid_gap": {"VASP_eV": 5.91, "dft_eV": 5.85, "difference_as_percent": -1.0}, "search_by_charge": {"+3": "It found no state more than 0.05 eV lower.", "+2": "It found no state more than 0.05 eV lower.", "+1": "It found no state more than 0.05 eV lower.", "−1": "It found no state more than 0.05 eV lower.", "−3": "It found no state more than 0.05 eV lower."}}, "g0w0": {"method": "Our DFT code ran G₀W₀ from r²SCAN, without spin–orbit coupling, on the host's own cell, with a k-mesh of 3×3×3, and on the defect's closed shells, with the supercell's 80 sites and one k-point. A closed shell's quasiparticle gives the level with the atoms held, and our own code corrects that for the cell's size, taking its charge as a point. VASP's energy of the relaxation that follows is added where an electron leaves, and subtracted where one arrives. A level that takes several electrons at once is the mean of its steps. These levels weren't converged in the cell's size or checked against measurements, and a d or f level can depend strongly on the functional from which G₀W₀ starts.", "host's_gap_eV": 9.68, "levels": {"(+2/+1)": {"r²SCAN's_level_as_percent_of_HSE06's_gap": 36, "G₀W₀'s_level_above_its_valence_band_eV": 3.63, "as_percent_of_its_gap": 37, "steps": [{"from_charge": 1, "to_charge": 2, "G₀W₀'s_level_with_the_atoms_held_eV": 2.29, "r²SCAN's_relaxation_energy_eV": 1.36, "change_in_a_larger_supercell_eV": -0.01}]}}}}, "HSE06": {"method": {"name": "HSE06 supercell at one k-point, with the atoms relaxed from where r²SCAN left them after a search in PBEsol, and also from where the other hybrid did, and from the structures that were supplied afterwards, and corrected for its size, with r²SCAN's changes of energy in a larger supercell of 190 atoms", "program": "Our DFT code, after the semilocal runs in VASP 6.6.1, with our own scripts for the search, the relaxations and the size correction", "known_error": "As it's run here, against 9 measured levels of interstitials (all in Si or Ge), this method was 0.13 eV off on average, or 12% of the gap (28% at worst), where guessing mid-gap is 26% off. Any that it didn't find in the gap (2) count as at its edge. That missed our pass mark, since it lacked over a fifth of the levels. It gave no value for 1 more. The tests of the method as it's run here weren't blind: the calculation, and our rules for which values count, were refined after results on those cases had been seen, though nothing was fitted to them."}, "values": {"host_band_gap_eV": 8.12, "stable_charges": [3, 2, 1, -1], "further_charges_may_be_stable": true, "transition_levels": [{"charges": "+3/+2", "above_valence_band_eV": 0.76, "below_conduction_band_eV": 7.36}, {"charges": "+2/+1", "above_valence_band_eV": 2.77, "below_conduction_band_eV": 5.35}, {"charges": "+1/-1", "above_valence_band_eV": 7.23, "below_conduction_band_eV": 0.89}], "capture_of_a_carrier": {"charge_before": 2, "captures": "electron", "zero_phonon_line_eV": 5.35, "relaxation_energy_eV": 1.49, "mean_phonon_energy_meV": 87, "huang_rhys_factor": 17.1, "classical_barrier_to_nonradiative_capture_eV": 2.5, "emission_peak_if_radiative_eV": 3.86, "emission_width_at_300_K_eV": 0.88}}}, "DD-RSH-CAM": {"method": {"name": "DD-RSH-CAM supercell at one k-point, with the atoms relaxed from where r²SCAN left them after a search in PBEsol, and also from where the other hybrid did, and from the structures that were supplied afterwards, and corrected for its size, with r²SCAN's changes of energy in a larger supercell of 190 atoms", "program": "Our DFT code, after the semilocal runs in VASP 6.6.1, with our own scripts for the search, the relaxations and the size correction", "known_error": "As it's run here, against 9 measured levels of interstitials (all in Si or Ge), this method was 0.23 eV off on average, or 20% of the gap (54% at worst), and mostly too high, where guessing mid-gap is 26% off. Any that it didn't find in the gap (2) count as at its edge. That missed our pass mark, since it lacked over a fifth of the levels. It gave no value for 1 more. The tests of the method as it's run here weren't blind: the calculation, and our rules for which values count, were refined after results on those cases had been seen, though nothing was fitted to them."}, "values": {"host_band_gap_eV": 9.99, "stable_charges": [3, 2, 1, -1], "further_charges_may_be_stable": true, "transition_levels": [{"charges": "+3/+2", "above_valence_band_eV": 1.69, "below_conduction_band_eV": 8.3}, {"charges": "+2/+1", "above_valence_band_eV": 4.88, "below_conduction_band_eV": 5.11}, {"charges": "+1/-1", "above_valence_band_eV": 8.79, "below_conduction_band_eV": 1.2}], "capture_of_a_carrier": {"charge_before": 2, "captures": "electron", "zero_phonon_line_eV": 5.11, "relaxation_energy_eV": 1.58, "mean_phonon_energy_meV": 90, "huang_rhys_factor": 17.5, "classical_barrier_to_nonradiative_capture_eV": 1.98, "emission_peak_if_radiative_eV": 3.53, "emission_width_at_300_K_eV": 0.92}}}}, "agreement": "The functionals HSE06 and DD-RSH-CAM agree that this defect can turn positive (a donor level) or negative (an acceptor level), and that it is stable at a charge of +3, +2, +1 and −1. A level counts here however deep it is, and needn't dope the crystal. Further charges may be stable in each. The defect has no settled list of charges in r²SCAN. Of the levels that can be compared, (+2/+1) differs most: r²SCAN, HSE06 and DD-RSH-CAM put it 36%, 34% and 49% of the way up their gaps, and differ by 15% of the gap. Levels that aren't settled in r²SCAN are left out of this comparison, and may differ more. These results aren't independent: they share the structures that were supplied, the hybrids otherwise start from r²SCAN's structures and spins, or from each other's, and try no other charge, and r²SCAN takes HSE06's band edges.", "formation_energy_from_the_elements_in_mid_gap": {"about": "The guest comes from its element at 0 K, and any atom that it replaces returns to its own, so no compound limits their chemical potentials. The Fermi level is in the middle of HSE06's gap, and each method has its own lowest charge there. The elements have r²SCAN's structures and magnetic orders in each method, but for weak moments and moves worth under 0.05 eV, and any change that r²SCAN found in a larger supercell is added in each. Unless it's noted otherwise, the r²SCAN and rev-vdW-DF2 values are VASP's, shifted by our DFT code's difference from it on single points in r²SCAN. The HSE06 value comes from the same code and supercells as its levels, with no dispersion forces. The rev-vdW-DF2 value comes from single points in VASP on r²SCAN's structures and spins, at each charge within 0.5 eV of the lowest in r²SCAN. HSE06's and rev-vdW-DF2's formation energies haven't been checked against measurements.", "r²SCAN": {"program": "VASP, shifted towards our DFT code", "charge": 1, "energy_eV": 5.85}, "HSE06": {"program": "our DFT code", "charge": 1, "energy_eV": 5.56, "by_charge_with_fermi_level_at_valence_band_top_eV": {"+3": -2.03, "+2": -1.27, "+1": 1.5, "−1": 15.95}}, "rev-vdW-DF2": {"program": "VASP, shifted towards our DFT code", "charge": 1, "energy_eV": 5.89}, "agreement": {"on_the_sign": "they agree", "spread_eV": 0.33, "spread_as_percent_of_the_mean_size": 6}}, "explaining_quantities": {"about": "These are for the first supercell, and the charges that came out stable, except those whose energy is only an estimate. Each functional relaxes from the last one's structure, and stops once it's predicted to gain under 8 meV more (16 in r²SCAN, after its first step), so distances may be a few hundredths of an Å off its own minimum, or still the last one's. One k-point can split bonds that should be equal, by as much as 6% for a soft centre in a narrow gap, and so a splitting of that size doesn't show a real distortion. A guest's move off its site may be false too. Orbitals are Kohn–Sham ones at the supercell's one k-point, which misses the band edges, and count from that functional's own valence-band top with no correction for the cell's charge, so they aren't transition levels. The nearest atoms needn't all be bonded.", "host_band_edges_on_r²SCAN's_structure_with_the_mean_potentials_aligned": {"r²SCAN": {"valence_band_top_eV": 0.0, "conduction_band_bottom_eV": 7.15}, "HSE06": {"valence_band_top_eV": -0.88, "conduction_band_bottom_eV": 7.23}}, "host_static_permittivity_in_r²SCAN_principal_values": [9.4, 9.4, 11.4], "r²SCAN": {"moments_and_shares": "within VASP's atomic spheres", "by_charge": {"+3": {"is_settled": false, "nearest_atoms_Å": {"O": [1.93, 1.93, 1.93, 1.93, 1.93, 1.93], "Al": [2.28, 2.28]}, "largest_move_of_a_host_atom_Å": 0.35, "the_cell's_moment_μB": 2, "moment_on_the_guest_μB": 0.91, "highest_filled_orbital": {"eV": -0.23, "percent_on_the_guest": 9}, "lowest_empty_orbital": {"eV": 1.23, "percent_on_the_guest": 54}}, "+2": {"is_settled": false, "nearest_atoms_Å": {"O": [1.92, 1.92, 2.01, 2.01, 2.02, 2.02], "Al": [2.24, 2.24]}, "largest_move_of_a_host_atom_Å": 0.32, "the_cell's_moment_μB": 1, "moment_on_the_guest_μB": 0.62, "highest_filled_orbital": {"eV": 1.45, "percent_on_the_guest": 64}, "lowest_empty_orbital": {"eV": 2.22, "percent_on_the_guest": 69}}, "+1": {"is_settled": false, "no_atom_moved_in_this_functional": true, "nearest_atoms_Å": {"O": [2.02, 2.02, 2.06, 2.07, 2.1, 2.1], "Al": [2.18, 2.19]}, "largest_move_of_a_host_atom_Å": 0.26, "the_cell's_moment_μB": 0, "highest_filled_orbital": {"eV": 3.08, "percent_on_the_guest": 81}, "lowest_empty_orbital": {"eV": 7.66, "percent_on_the_guest": 13}}, "0": {"is_settled": false, "nearest_atoms_Å": {"O": [1.98, 1.99, 2.08, 2.28, 2.38, 2.4], "Al": [2.11, 2.29]}, "largest_move_of_a_host_atom_Å": 0.45, "percent_of_the_trapped_carrier_on_the_guest": 37}, "-1": {"is_settled": false, "nearest_atoms_Å": {"O": [2.01, 2.12, 2.26, 2.38, 2.45], "Al": [2.16, 2.26, 2.3, 2.31]}, "largest_move_of_a_host_atom_Å": 1.22, "the_cell's_moment_μB": 0, "highest_filled_orbital": {"eV": 4.38, "percent_on_the_guest": 35}, "lowest_empty_orbital": {"eV": 7.74, "percent_on_the_guest": 32}}, "-3": {"is_settled": false, "nearest_atoms_Å": {"O": [2.04, 2.5], "Al": [2.08, 2.11, 2.25, 2.28]}, "largest_move_of_a_host_atom_Å": 2.51, "the_cell's_moment_μB": 0, "highest_filled_orbital": {"eV": 5.46, "percent_on_the_guest": 36}, "lowest_empty_orbital": {"eV": 7.67, "percent_on_the_guest": 28}}}}, "HSE06": {"moments_and_shares": "Hirshfeld's and Voronoi's, in our DFT code", "by_charge": {"+3": {"nearest_atoms_Å": {"O": [1.91, 1.91, 1.91, 1.91, 1.91, 1.91], "Al": [2.29, 2.29]}, "largest_move_of_a_host_atom_Å": 0.37, "the_cell's_moment_μB": 2, "moment_on_the_guest_μB": 1.04, "highest_filled_orbital": {"eV": -0.27, "percent_on_the_guest": 1}, "lowest_empty_orbital": {"eV": 2.65, "percent_on_the_guest": 51}}, "+2": {"nearest_atoms_Å": {"O": [1.91, 1.91, 2.01, 2.01, 2.01, 2.01], "Al": [2.26, 2.26]}, "largest_move_of_a_host_atom_Å": 0.33, "the_cell's_moment_μB": 1, "moment_on_the_guest_μB": 0.71, "highest_filled_orbital": {"eV": 0.78, "percent_on_the_guest": 41}, "lowest_empty_orbital": {"eV": 4.24, "percent_on_the_guest": 69}}, "+1": {"nearest_atoms_Å": {"O": [2.02, 2.02, 2.05, 2.06, 2.09, 2.09], "Al": [2.18, 2.19]}, "largest_move_of_a_host_atom_Å": 0.26, "the_cell's_moment_μB": 0, "highest_filled_orbital": {"eV": 2.51, "percent_on_the_guest": 69}, "lowest_empty_orbital": {"eV": 8.77, "percent_on_the_guest": 6}}, "-1": {"nearest_atoms_Å": {"O": [2.01, 2.09, 2.24, 2.34, 2.5, 2.52], "Al": [2.18, 2.28, 2.31, 2.33]}, "largest_move_of_a_host_atom_Å": 1.24, "the_cell's_moment_μB": 0, "highest_filled_orbital": {"eV": 4.69, "percent_on_the_guest": 26}, "lowest_empty_orbital": {"eV": 8.8, "percent_on_the_guest": 19}}, "-3": {"is_settled": false, "nearest_atoms_Å": {"O": [2.03, 2.49], "Al": [2.08, 2.11, 2.26, 2.29]}, "largest_move_of_a_host_atom_Å": 2.51, "the_cell's_moment_μB": 0, "highest_filled_orbital": {"eV": 5.76, "percent_on_the_guest": 25}, "lowest_empty_orbital": {"eV": 8.7, "percent_on_the_guest": 19}}}}, "DD-RSH-CAM": {"moments_and_shares": "Hirshfeld's and Voronoi's, in our DFT code", "by_charge": {"+3": {"nearest_atoms_Å": {"O": [1.89, 1.89, 1.89, 1.89, 1.89, 1.89], "Al": [2.29, 2.29]}, "largest_move_of_a_host_atom_Å": 0.37, "the_cell's_moment_μB": 2, "moment_on_the_guest_μB": 1.3, "highest_filled_orbital": {"eV": -0.3, "percent_on_the_guest": 0}, "lowest_empty_orbital": {"eV": 6.05, "percent_on_the_guest": 62}}, "+2": {"nearest_atoms_Å": {"O": [1.91, 1.91, 2.0, 2.0, 2.0, 2.01], "Al": [2.26, 2.26]}, "largest_move_of_a_host_atom_Å": 0.34, "the_cell's_moment_μB": 1, "moment_on_the_guest_μB": 0.84, "highest_filled_orbital": {"eV": 0.22, "percent_on_the_guest": 23}, "lowest_empty_orbital": {"eV": 9.23, "percent_on_the_guest": 77}}, "+1": {"nearest_atoms_Å": {"O": [2.03, 2.03, 2.05, 2.05, 2.07, 2.07], "Al": [2.19, 2.19]}, "largest_move_of_a_host_atom_Å": 0.26, "the_cell's_moment_μB": 0, "highest_filled_orbital": {"eV": 1.76, "percent_on_the_guest": 57}, "lowest_empty_orbital": {"eV": 10.78, "percent_on_the_guest": 4}}, "-1": {"nearest_atoms_Å": {"O": [2.07, 2.07, 2.22, 2.25, 2.49, 2.5], "Al": [2.18, 2.31, 2.33, 2.35]}, "largest_move_of_a_host_atom_Å": 1.24, "the_cell's_moment_μB": 0, "highest_filled_orbital": {"eV": 5.23, "percent_on_the_guest": 24}, "lowest_empty_orbital": {"eV": 10.84, "percent_on_the_guest": 15}}, "-3": {"is_settled": false, "nearest_atoms_Å": {"O": [2.06, 2.46], "Al": [2.08, 2.12, 2.29, 2.32]}, "largest_move_of_a_host_atom_Å": 2.54, "the_cell's_moment_μB": 0, "highest_filled_orbital": {"eV": 6.35, "percent_on_the_guest": 25}, "lowest_empty_orbital": {"eV": 10.67, "percent_on_the_guest": 15}}}}}, "structure": {"host": {"relaxed_in": "r²SCAN", "relaxed_by": "our DFT code", "cell": {"a": 4.759, "c": 12.996}, "sites": [["Al", "12c", 0, 0, 0.1481], ["O", "18e", 0.3064, 0, 0.25]], "starting_structure": "a measured one from the Crystallography Open Database"}, "defect_in_r²SCAN": {"supercell_vectors_Å": [[-4.759, -8.244, 0.0], [-9.519, 0.0, 0.0], [-4.759, -2.748, -8.664]], "the_16_nearest_atoms_from_the_guest_by_charge_Å": {"+3, not settled": [["O", 0.76, -1.39, 1.1], ["O", -0.83, -1.35, -1.1], ["O", 0.83, 1.35, 1.1], ["O", 1.58, -0.04, -1.09], ["O", -0.76, 1.39, -1.1], ["O", -1.58, 0.04, 1.1], ["Al", 0.0, 0.0, 2.28], ["Al", 0.0, 0.0, -2.28], ["Al", -0.01, 2.84, 0.26], ["Al", 2.46, -1.41, 0.26], ["Al", 0.01, -2.84, -0.26], ["Al", -2.45, -1.43, 0.26], ["Al", 2.45, 1.43, -0.26], ["Al", -2.46, 1.41, -0.25], ["O", 1.43, 2.73, -1.07], ["O", -1.43, -2.73, 1.07]], "+2, not settled": [["O", -0.74, 1.4, -1.08], ["O", 0.74, -1.4, 1.08], ["O", 0.88, 1.4, 1.15], ["O", -0.89, -1.4, -1.14], ["O", 1.66, -0.07, -1.15], ["O", -1.66, 0.06, 1.15], ["Al", 0.01, -0.03, -2.24], ["Al", -0.02, 0.02, 2.24], ["Al", 2.45, -1.4, 0.24], ["Al", 2.44, 1.41, -0.25], ["Al", -2.45, 1.4, -0.24], ["Al", -2.44, -1.41, 0.25], ["Al", 0.01, 2.82, 0.28], ["Al", -0.01, -2.82, -0.28], ["O", 1.44, 2.73, -1.06], ["O", -1.44, -2.73, 1.07]], "+1, not settled": [["O", 0.84, 1.42, 1.17], ["O", 1.64, -0.11, -1.17], ["O", 0.71, -1.55, 1.15], ["O", -0.86, 1.47, -1.17], ["O", -1.76, 0.05, 1.14], ["O", -0.99, -1.46, -1.16], ["Al", -0.08, -0.04, 2.18], ["Al", -0.09, -0.04, -2.19], ["Al", 2.36, 1.37, -0.25], ["Al", 2.35, -1.43, 0.24], ["Al", -0.07, 2.77, 0.24], ["Al", -0.07, -2.82, -0.25], ["Al", -2.49, 1.36, -0.25], ["Al", -2.48, -1.43, 0.24], ["O", 3.02, 0.09, 1.07], ["O", 1.37, 2.7, -1.08]], "0, not settled": [["O", 1.44, -0.33, -1.32], ["O", 0.85, 1.51, 0.98], ["O", -1.05, 1.23, -1.3], ["Al", -0.4, -0.37, 2.03], ["O", 0.55, -1.97, 1.0], ["Al", -0.3, -0.29, -2.25], ["O", -2.14, -0.2, 1.03], ["O", -1.2, -1.66, -1.26], ["Al", 2.17, 1.22, -0.36], ["Al", -0.26, 2.59, 0.11], ["Al", 2.12, -1.66, 0.12], ["Al", -2.67, 1.1, -0.36], ["O", 2.81, -0.13, 0.93], ["O", 1.19, 2.51, -1.27], ["Al", -0.26, -3.03, -0.37], ["Al", -2.69, -1.66, 0.11]], "-1, not settled": [["O", -1.31, -0.58, 1.42], ["O", 1.39, 0.89, 1.33], ["Al", 0.27, -0.5, -2.09], ["Al", -1.99, 0.96, -0.45], ["O", -0.58, -1.93, -1.03], ["Al", 0.34, 2.24, 0.4], ["Al", 0.42, -0.53, 2.21], ["O", 2.06, -0.62, -1.01], ["O", -1.04, 0.93, -2.02], ["O", 1.11, -1.97, 1.19], ["Al", -2.05, -1.89, 0.35], ["O", -1.31, 2.2, 1.24], ["Al", 2.74, 0.88, -0.14], ["O", 1.79, 2.22, -0.99], ["O", -2.78, -0.67, -0.99], ["Al", -1.99, 0.88, 2.42]], "-3, not settled": [["O", -1.64, -0.81, -0.9], ["Al", -1.62, 0.42, 1.22], ["Al", 1.35, -1.23, -1.06], ["Al", 1.19, 1.44, -1.25], ["Al", 0.89, 1.54, 1.43], ["O", 0.13, -2.5, 0.07], ["O", -0.58, 1.66, -2.05], ["O", -0.61, -1.09, 2.48], ["O", -0.12, -1.39, -2.43], ["Al", -1.32, 0.04, -2.56], ["O", 0.33, 2.9, 0.13], ["O", -2.39, 1.73, 0.14], ["O", -0.61, 1.57, 2.49], ["O", 1.95, 0.12, -2.29], ["O", 2.01, 0.2, 2.27], ["O", 2.58, 1.63, 0.07]]}}}, "notes": {"on all the methods": ["Charges from +3 to −3 were calculated, in a supercell of 80 atoms whose images lie 9.5 Å apart. There, at one mean-value k-point, away from Γ, VASP relaxed 72 defect structures with PBEsol, and then, with r²SCAN, the best at each charge that the defect held. A relaxation stops, often at its first step in the second functional, once it is predicted to gain under 4 meV more in the first or 8 meV in the second (16 after its first step), and that gain is counted. One that runs out of steps may have up to 50 meV left. The size correction (after Kumagai and Oba) uses a static permittivity of 9.4 to 11.4 by axis. Of the structures in PBEsol, 44 began from random places, at charges of +3, +2, +1, −1 and −2. Where PBEsol left other forms near the best there, the lowest few were relaxed in r²SCAN too. Last, nine in PBEsol began from the best structure of a nearby charge. That stage found no clearly lower state that is counted. Since the first supercell's size can decide between close structures, one more of them, at a charge of +3, was relaxed in r²SCAN in a larger one too. No clearly lower state came of that. After all that, one more structure was supplied, since other runs of ours suggested a lower state or a further stable charge. At −3 there was one from a separate search of ours for the same defect, in r²SCAN and HSE06, whose moves of the atoms were copied from a wider supercell. That one was relaxed in r²SCAN in the first supercell and, if it was sound there, in the larger one, which decides. That lowered r²SCAN's own state by 1.05 eV at −3. No such find was supplied at other charges, whose changes in the larger supercell stay as they were.", "No charge more positive than +3 was calculated, though it may reach one, so a level may be missing, and the formation energy too high.", "But for what was supplied, only its likeliest places and some random ones were calculated, so a lower one may have been missed.", "A guest that takes a host atom's site, and leaves that atom between the others, can count as this defect too, but the search often misses such forms. The values aren't compared with those of the two as separate defects, which may cost less.", "At a charge of −3 it has in effect taken one O's site in the first supercell, so the atom without a site is the host's.", "Only the nearest neighbours are listed, so longer bonds may be left out.", "Every value leaves out spin–orbit coupling, which in r²SCAN hardly changes the host's gap.", "The host was relaxed with its symmetry kept. On a coarser k-mesh that both codes took, VASP's gap with the supercell's PAW files differs from our DFT code's in HSE06 by −0.025 eV (−0.3%), and in DD-RSH-CAM by −0.117 eV (−1.2%). The conduction-band bottom is set by our DFT code's gap, so depths below it from VASP's cells would change by as much against VASP's own.", "DD-RSH-CAM's share of exact exchange comes from the electronic permittivity in r²SCAN, and wasn't made self-consistent. Fitted to the screening in the random-phase approximation on r²SCAN's bands, its inverse range is 1.56 Å⁻¹.", "The search can still miss a lower structure. In 91 settled defects of a random sample, twelve further random starting structures at each charge that they held lowered the least energy at some Fermi level by over 0.1 eV in 11, in r²SCAN's first supercell. The median of those falls was 0.4 eV (17% of the gap), and the largest 1.9 eV. Counting unstable charges too, 27 of 424 states fell by over 0.1 eV. This record's values include no such further random structures.", "To scale any error here, 0.1 eV is 1.2% of this crystal's gap in HSE06. The tests and other runs of ours that the methods' notes cite mostly used earlier builds of the programs."], "on r²SCAN": ["Aligned by the mean electrostatic potential, HSE06's valence-band top lies 0.88 eV below r²SCAN's, and its conduction-band bottom 0.07 eV above r²SCAN's, whose gap is 7.15 eV with the supercell's settings. Unless it is said below, a deep level stays put while those edges move, so its depth changes by that edge's shift.", "With r²SCAN, VASP also relaxed the states that are stable or nearly so in a larger supercell, of 190 atoms whose images lie 12.7 Å apart, and corrected them likewise. That changed their energies by −0.06 eV at +3, 0.00 eV at +2, −0.02 eV at +1, −0.16 eV at 0 with the electron trapped, −0.15 eV at −1, −0.30 eV at −2 and −0.52 eV at −3. The results include those changes, while the structures and the relaxation that follows a capture are the first cell's. Any other charge takes the change of the nearest one that was repeated without a trapped carrier. Counting from the valence-band top, the first cell alone gave (+3/+2) at 1.20 eV; (+2/+1) at 2.90 eV; (+1/0) at 6.80 eV; (0/−1) unsettled at 7.79 eV; (−1/−3) at 8.09 eV. Not all of that is settled. A still larger cell might move (+1/0) and (−1/−3) by up to as much again, either way.", "The charges' crossing (+1/−1) lies 7.23 eV above the valence-band top.", "At a charge of +1, it has 6 O at 2.02 to 2.10 Å and 2 Al at 2.19 Å. At a charge of +2, with one unpaired electron and 64% of the atoms' spin on one Cu, it has 6 O at 1.92 to 2.02 Å and 2 Al at 2.24 Å. At a charge of +3, with two unpaired electrons and 48% of the atoms' spin on one Cu, it has 6 O at 1.93 Å and 2 Al at 2.28 Å. At a charge of −1, it has 5 O at 2.01 to 2.45 Å and 4 Al at 2.16 to 2.31 Å, and one O atom has moved 1.2 Å away from it. At a charge of −3, it has 1 O at 2.04 Å and 4 Al at 2.08 to 2.28 Å, and one O atom has moved 2.5 Å away from it. At a charge of 0 the defect has the localised electron. 37% of its orbital is on one Cu, with 16% on one Al and 34% in all on three O nearby. The Cu's 6 bonds to O, of 2.02 to 2.10 Å, change by between −0.04 and +0.30 Å. The Cu moves 0.32 Å relative to those neighbours.", "At a charge of +2 the defect can capture an electron from the conduction-band bottom, which frees 5.22 eV. The atoms then move, by 1.4 amu^½ Å in mass-weighted distance, and give 1.40 eV to phonons, so the emission peaks at 3.82 eV. Of that relaxation, 0.50 eV is the correction for the cell's size, mostly for the ions' polarisation beyond it. The motion and its forces are only those within the cell. By the forces that set off that motion, the phonons' mean energy is 88 meV, and so the Huang–Rhys factor is 16. That makes the band 0.83 eV wide at half its height in the cold, and 0.85 eV at 300 K. The two states' parabolas cross 2.6 eV up, which is the classical barrier to capture without light. Any error in HSE06's gap passes into these energies. Stiff modes rule the phonons' mean energy, so the Huang–Rhys factor is a lower bound. This isn't the light of a transition within Cu's own d or f shells, which wasn't calculated. In our tests of an earlier version of this method in GaN, emission peaks were 0.15 to 0.9 eV too low, or 4 to 26% of its gap.", "Where Cu has a partly filled d or f shell, its levels are less sure, since r²SCAN misplaces such a shell.", "At a charge of 0 the electron settles deeply on Cu, whose empty levels r²SCAN may put far too low, so that charge's energy and levels aren't settled. A charge more negative than −1 would be unusual for this defect, and isn't counted. Its last electrons may be trapped on the host's atoms beside it. Whether a charge more negative than −1 is stable isn't known, since that turns on an energy that this method can't give.", "These numbers aren't settled, and are only for information. The charges that came out stable are +3, +2, +1, 0, −1 and −3. With the Fermi level at the valence-band top, the formation energy came out at 8.45 eV at a charge of 0, 24.46 eV at −2 and 32.05 eV at −3. A localised carrier's energy is from an orbital of the distorted cell without it, and moves with its band edge from r²SCAN to HSE06. Counted from the valence-band top, the runs put the level (+1/0) at 6.66 eV, the level (0/−1) at 7.79 eV and the level (−1/−3) at 7.90 eV.", "With the Fermi level less than 0.78 eV above the valence-band top its energy is below zero, so it would form until it had pushed the Fermi level back.", "The size correction reaches 2.5 eV in the first supercell, so the energy at a charge of +3 is less sure. HSE06 often makes so wide a gap too narrow, by a few tenths of an eV or, in the widest, by over 2 eV, so levels may lie further from one edge or both than is given, and one just inside the true gap may be missed. The edges' error also passes into the formation energies of charged states, and of those with a shallow or localised carrier.", "The chemical potentials rest on energies at 0 K in r²SCAN, by our DFT code, of the elements, the host and any competing phases, each relaxed within its symmetry and searched for lower magnetic states in small cells. Those phases were picked from lists of known and predicted crystals by earlier calculations and learned potentials' estimates, so one may have been missed. Unmeasured cells that seem to be only the host with a little of the guest weren't counted."], "on HSE06": ["Our DFT code then relaxed the perfect cell and ten of the defect's structures in HSE06, on the same lattice. The perfect cell's atoms hardly moved. The valence-band top and the gap of 8.12 eV are HSE06's by our DFT code for the crystal's own cell, whose atoms were relaxed likewise, but on a k-mesh and with its symmetry kept. That widened the gap by 0.01 eV.", "The study in r²SCAN has these doubts. At a charge of 0 the electron settles deeply on Cu, whose empty levels r²SCAN may put far too low, so that charge's energy and levels aren't settled. A charge more negative than −1 would be unusual for this defect, and isn't counted. Its last electrons may be trapped on the host's atoms beside it. Whether a charge more negative than −1 is stable isn't known, since that turns on an energy that this method can't give. The hybrid started only from what was supplied, and from that study's structures and what those became in the other hybrid, so a level beside a charge of −3 isn't settled here either.", "At each structure's end our DFT code searched for a lower electronic state, with the net spin free. The atoms were held in that search, so it can miss a state that is lower only once they have moved. For the states that count it found none more than 0.03 eV lower.", "At a charge of 0 the defect was also relaxed from the structure and spin that it has in DD-RSH-CAM, which gave no clearly lower state that it holds tightly. Last, this hybrid relaxed the defect straight from each supplied structure. At −3 that gave the state that counts, whose gain on relaxing is from there.", "With r²SCAN, VASP also relaxed the states that are stable or nearly so in a larger supercell, of 190 atoms whose images lie 12.7 Å apart, and corrected them likewise. That changed their energies by −0.06 eV at +3, 0.00 eV at +2, −0.02 eV at +1, −0.16 eV at 0, −0.15 eV at −1, −0.30 eV at −2 and −0.52 eV at −3. HSE06 wasn't run in that cell, and its energies at those charges are given the same changes. A still larger cell might move a level by up to as much again, either way. Any other charge takes the change of the nearest one that was repeated without a trapped carrier. Where its own electron is spread and not trapped, that state takes the change of the one without it.", "As the Fermi level rises through the gap, the defect's charge seems to go from +3 to +2, then +1, then −1, then −3. (+3/+2) lies 0.76 eV above the valence-band top and 7.36 eV below the conduction-band bottom. (+2/+1) lies 2.77 eV above the valence-band top and 5.35 eV below the conduction-band bottom. (+1/−1) lies 7.23 eV above the valence-band top and 0.89 eV below the conduction-band bottom. It takes more than one electron at once (negative U), and there the charge 0 lies 0.49 eV higher. (−1/−3) isn't settled, and came out 7.78 eV above the valence-band top and 0.34 eV below the conduction-band bottom. It takes more than one electron at once (negative U), and there the charge −2 lies 0.30 eV higher.", "Counting from the valence-band top, the study from r²SCAN's energies, in HSE06's gap of 8.11 eV on r²SCAN's structure, has (+3/+2) at 1.26 eV; (+2/+1) at 2.89 eV; (+1/0) at 6.66 eV; (0/−1) unsettled at 7.80 eV; (−1/−3) at 7.90 eV. That study's energy at a charge of 0 isn't plain r²SCAN's, whose self-interaction tends to spread a carrier. The trapped electron's energy is taken from its orbital, as calculated in the same structure without that carrier. Not all of that study's levels are settled.", "At a charge of +1, it has 6 O at 2.02 to 2.09 Å and 2 Al at 2.18 Å. At a charge of +2, with one unpaired electron and 71% of the atoms' spin on one Cu, it has 6 O at 1.91 to 2.01 Å and 2 Al at 2.26 Å. At a charge of +3, with two unpaired electrons and 52% of the atoms' spin on one Cu, it has 6 O at 1.91 Å and 2 Al at 2.29 Å. At a charge of −1, it has 4 O at 2.01 to 2.34 Å and 4 Al at 2.18 to 2.33 Å, and one O atom has moved 1.2 Å away from it. At a charge of −3, it has 1 O at 2.03 Å and 4 Al at 2.08 to 2.29 Å, and one O atom has moved 2.5 Å away from it.", "The defect's own relaxation in HSE06 gained 0.01 eV at +3, 0.01 eV at +2, 0.01 eV at +1, 0.01 eV at 0, 0.04 eV at −1, 0.04 eV at −2 and 1.08 eV at −3. With self-interaction taken out, the study in r²SCAN traps an electron 1.45 eV from the conduction-band bottom, at a charge of 0. Methods can differ by half an eV or more on such a carrier, even on one structure.", "At a charge of +2 the defect can capture an electron from the conduction-band bottom, which frees 5.35 eV. The atoms then move, by 1.4 amu^½ Å in mass-weighted distance, and give 1.49 eV to phonons, so the emission peaks at 3.86 eV. Of that relaxation, 0.53 eV is the correction for the cell's size, mostly for the ions' polarisation beyond it. The motion and its forces are only those within the cell. By the forces that set off that motion, the phonons' mean energy is 87 meV, and so the Huang–Rhys factor is 17. That makes the band 0.85 eV wide at half its height in the cold, and 0.88 eV at 300 K. The two states' parabolas cross 2.5 eV up, which is the classical barrier to capture without light. Any error in HSE06's gap passes into these energies. Stiff modes rule the phonons' mean energy, so the Huang–Rhys factor is a lower bound. This isn't the light of a transition within Cu's own d or f shells, which wasn't calculated. This hybrid's light, as it's calculated here, wasn't checked against measurement.", "Where Cu has a partly filled d or f shell, its levels are less sure, since its starting structures and spins come mostly from semilocal functionals, and a hybrid too can misplace such a shell.", "HSE06 often makes so wide a gap too narrow, by a few tenths of an eV or, in the widest, by over 2 eV, so levels may lie further from one edge or both than is given, and one just inside the true gap may be missed."], "on DD-RSH-CAM": ["Our DFT code then relaxed the perfect cell and ten of the defect's structures in DD-RSH-CAM, on the same lattice. The perfect cell's atoms hardly moved. The valence-band top and the gap of 9.99 eV are DD-RSH-CAM's by our DFT code for the crystal's own cell, whose atoms were relaxed likewise, but on a k-mesh and with its symmetry kept. That widened the gap by 0.01 eV. DD-RSH-CAM's share of exact exchange falls from 100% at short range to 32% at long range, which is the inverse of the crystal's electronic permittivity, and is half way between at 0.3 Å.", "The study in r²SCAN has these doubts. At a charge of 0 the electron settles deeply on Cu, whose empty levels r²SCAN may put far too low, so that charge's energy and levels aren't settled. A charge more negative than −1 would be unusual for this defect, and isn't counted. Its last electrons may be trapped on the host's atoms beside it. Whether a charge more negative than −1 is stable isn't known, since that turns on an energy that this method can't give. The hybrid started only from what was supplied, and from that study's structures and what those became in the other hybrid, so a level beside a charge of −3 isn't settled here either.", "At each structure's end our DFT code searched for a lower electronic state, with the net spin free. The atoms were held in that search, so it can miss a state that is lower only once they have moved. For the states that count it found none more than 0.03 eV lower.", "At a charge of 0 the defect was also relaxed from the structure and spin that it has in HSE06, which gave no clearly lower state that it holds tightly. Last, this hybrid relaxed the defect straight from each supplied structure. At −3 that gave the state that counts, whose gain on relaxing is from there.", "With r²SCAN, VASP also relaxed the states that are stable or nearly so in a larger supercell, of 190 atoms whose images lie 12.7 Å apart, and corrected them likewise. That changed their energies by −0.06 eV at +3, 0.00 eV at +2, −0.02 eV at +1, −0.16 eV at 0, −0.15 eV at −1, −0.30 eV at −2 and −0.52 eV at −3. DD-RSH-CAM wasn't run in that cell, and its energies at those charges are given the same changes. A still larger cell might move a level by up to as much again, either way. Any other charge takes the change of the nearest one that was repeated without a trapped carrier. Where its own electron is spread and not trapped, that state takes the change of the one without it.", "As the Fermi level rises through the gap, the defect's charge seems to go from +3 to +2, then +1, then −1, then −3. (+3/+2) lies 1.69 eV above the valence-band top and 8.30 eV below the conduction-band bottom. (+2/+1) lies 4.88 eV above the valence-band top and 5.11 eV below the conduction-band bottom. (+1/−1) lies 8.79 eV above the valence-band top and 1.20 eV below the conduction-band bottom. It takes more than one electron at once (negative U), and there the charge 0 lies 0.33 eV higher. (−1/−3) isn't settled, and came out 9.18 eV above the valence-band top and 0.81 eV below the conduction-band bottom. It takes more than one electron at once (negative U), and there the charge −2 lies 0.22 eV higher.", "Counting from the valence-band top, the study from r²SCAN's energies, in HSE06's gap of 8.1 eV, has (+3/+2) at 1.26 eV; (+2/+1) at 2.89 eV; (+1/0) at 6.66 eV; (0/−1) unsettled at 7.80 eV; (−1/−3) at 7.90 eV. That puts (+3/+2) 6.85 eV, (+2/+1) 5.22 eV, (+1/0) 1.45 eV and (−1/−3) 0.21 eV below HSE06's conduction-band bottom. That study's energy at a charge of 0 isn't plain r²SCAN's, whose self-interaction tends to spread a carrier. The trapped electron's energy is taken from its orbital, as calculated in the same structure without that carrier. Not all of that study's levels are settled.", "At a charge of +1, it has 6 O at 2.03 to 2.07 Å and 2 Al at 2.19 Å. At a charge of +2, with one unpaired electron and 84% of the atoms' spin on one Cu, it has 6 O at 1.91 to 2.01 Å and 2 Al at 2.26 Å. At a charge of +3, with two unpaired electrons and 64% of the atoms' spin on one Cu, it has 6 O at 1.89 Å and 2 Al at 2.29 Å. At a charge of −1, it has 6 O at 2.07 to 2.50 Å and 4 Al at 2.18 to 2.35 Å, and one O atom has moved 1.2 Å away from it. At a charge of −3, it has 2 O at 2.06 to 2.46 Å and 4 Al at 2.08 to 2.32 Å, and one O atom has moved 2.5 Å off its site.", "The defect's own relaxation in DD-RSH-CAM gained 0.11 eV at +3, 0.04 eV at +2, 0.03 eV at +1, 0.14 eV at 0, 0.15 eV at −1, 0.18 eV at −2 and 1.08 eV at −3. With self-interaction taken out, the study in r²SCAN traps an electron 1.45 eV from the conduction-band bottom, at a charge of 0. Methods can differ by half an eV or more on such a carrier, even on one structure.", "At a charge of +2 the defect can capture an electron from the conduction-band bottom, which frees 5.11 eV. The atoms then move, by 1.3 amu^½ Å in mass-weighted distance, and give 1.58 eV to phonons, so the emission peaks at 3.53 eV. Of that relaxation, 0.53 eV is the correction for the cell's size, mostly for the ions' polarisation beyond it. The motion and its forces are only those within the cell. By the forces that set off that motion, the phonons' mean energy is 90 meV, and so the Huang–Rhys factor is 17. That makes the band 0.89 eV wide at half its height in the cold, and 0.92 eV at 300 K. The two states' parabolas cross 2.0 eV up, which is the classical barrier to capture without light. Any error in DD-RSH-CAM's gap passes into these energies. Stiff modes rule the phonons' mean energy, so the Huang–Rhys factor is a lower bound. This isn't the light of a transition within Cu's own d or f shells, which wasn't calculated. This hybrid's light, as it's calculated here, wasn't checked against measurement.", "Where Cu has a partly filled d or f shell, its levels are less sure, since its starting structures and spins come mostly from semilocal functionals, and a hybrid too can misplace such a shell.", "In our tests on oxides of Zn, Cd or main-group metals, DD-RSH-CAM's gap was usually wider than the measured one, in nine of them by 0.7 eV on average. So this gap may be too wide, and levels may lie nearer one edge or both than is given."]}, "run_times": ["HSE06 single point, with a search for lower states, in our DFT code (80 atoms): 145 s on 8 vCPUs (AMD EPYC).", "HSE06 relaxation, with a search for lower states, in our DFT code (80 atoms): 60 s on 8 vCPUs (AMD EPYC).", "HSE06 band edges of the host in our DFT code (10 atoms): 10 s on 16 vCPUs (AMD EPYC).", "HSE06 relaxation of the host's own cell in our DFT code (10 atoms): 27 s on 8 vCPUs (Intel Xeon).", "HSE06 band edges of the host in our DFT code (10 atoms): 23 s on 8 vCPUs (AMD EPYC).", "HSE06 relaxation, with a search for lower states, in our DFT code, 9 runs (81 atoms): 12 to 33 s each on one H200.", "DD-RSH-CAM single point, with a search for lower states, in our DFT code (80 atoms): 190 s on 8 vCPUs (AMD EPYC).", "DD-RSH-CAM relaxation, with a search for lower states, in our DFT code (80 atoms): 142 s on 8 vCPUs (AMD EPYC).", "DD-RSH-CAM band edges of the host in our DFT code (10 atoms): 16 s on 16 vCPUs (AMD EPYC).", "DD-RSH-CAM relaxation of the host's own cell in our DFT code (10 atoms): 128 s on 8 vCPUs (Intel Xeon).", "DD-RSH-CAM band edges of the host in our DFT code (10 atoms): 110 s on 8 vCPUs (Intel Xeon).", "DD-RSH-CAM relaxation, with a search for lower states, in our DFT code, 9 runs (81 atoms): 25 to 58 s each on one H200.", "HSE06 relaxation, with a search for lower states, in our DFT code (81 atoms): 18 s on one H100.", "HSE06 single point, with a search for lower states, in our DFT code (81 atoms): 15 s on one H200.", "DD-RSH-CAM relaxation, with a search for lower states, in our DFT code (81 atoms): 28 s on one H100.", "DD-RSH-CAM single point, with a search for lower states, in our DFT code (81 atoms): 12 s on one H200.", "HSE06 single point of a reference in our DFT code (1 atoms): 38 s on 8 vCPUs (AMD EPYC).", "r²SCAN single point, with a search for lower states, in our DFT code, 7 runs (80 to 81 atoms): 39 to 73 s each on 8 vCPUs (AMD EPYC, Intel Xeon).", "r²SCAN single point of a reference in our DFT code (1 atoms): 4 s on 8 vCPUs (AMD EPYC).", "G₀W₀ of the host in our DFT code (10 atoms): 29 s on 16 vCPUs (Intel Xeon).", "G₀W₀ of a doped supercell in our DFT code, 3 runs (81 atoms): 38 to 113 s each on 16 vCPUs (AMD EPYC)."]}